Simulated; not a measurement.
{"formula": "LiSO3F", "space_group": "C2/m", "property": "electric field gradients and quadrupole couplings", "method": {"name": "r²SCAN+rVV10", "program": "dft", "known_error": "In our tests on 74 crystals, 83 quadrupole couplings of various elements lay typically 10% from the measured ones, and within 25% four times in five, though small ones can be far off."}, "notes": ["The gradients are for atoms at rest. Vzz is the tensor's principal value of largest size. A coupling is the size of eQVzz/h, for the isotope's tabulated quadrupole moment Q (Stone, IAEA, INDC(NDS)-0833, 2021). A site's number counts its element's sites in the structure's order.", "The remaining notes are on the crystal's structure and ground state.", "The gap in r²SCAN+rVV10 is typically 20 to 30% too narrow, by our tests."], "structure": {"cell": {"a": 8.436, "b": 7.458, "c": 4.649, "beta": 92.42}, "sites": [["Li", "4g", 0, 0.1929, 0], ["S", "4i", 0.2915, 0, 0.2948], ["O", "4i", 0.1248, 0, 0.1994], ["O", "8j", 0.1267, 0.3361, 0.7642], ["F", "4i", 0.2839, 0, 0.6321]], "relaxed_in": "r²SCAN+rVV10", "starting_structure": "a measured one from the Crystallography Open Database"}, "values": {"sites": {"Li": {"Vzz_1e21_V_per_m2": 0.05, "asymmetry": 0.68, "Vzz_axis": "at 77° to its shortest bond (to O)", "isotope": "7Li", "quadrupole_coupling_size_MHz": 0.048, "highest_NQR_line_MHz": 0.026}, "S": {"Vzz_1e21_V_per_m2": 8.79, "asymmetry": 0.11, "isotope": "33S", "quadrupole_coupling_size_MHz": 14.7, "highest_NQR_line_MHz": 7.39}, "O1": {"Vzz_1e21_V_per_m2": 13.5, "asymmetry": 0.11, "isotope": "17O", "quadrupole_coupling_size_MHz": 8.37, "highest_NQR_line_MHz": 2.5}, "O2": {"Vzz_1e21_V_per_m2": 13.0, "asymmetry": 0.21, "isotope": "17O", "quadrupole_coupling_size_MHz": 8.07, "highest_NQR_line_MHz": 2.4}, "F": {"Vzz_1e21_V_per_m2": 24.4, "asymmetry": 0.03}}}, "ground_state": {"method": "r²SCAN+rVV10", "program": "dft", "energy_above_hull_meV_per_atom": 0, "magnetic_order": "none"}, "notes_on_the_results": {"notes": ["The remaining notes are on the crystal's structure and ground state.", "Its volume ends 10% smaller and its cell's c ends 7% shorter than in the measured structure from which it began. The calculation leaves out thermal and zero-point expansion."]}, "run_times": {"this_property": ["r²SCAN+rVV10 single point with electric field gradients (12 atoms, 288 k-points): 6 s on 16 vCPUs (AMD EPYC)."]}}